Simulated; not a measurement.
{"formula": "Ca2Pt4AgSb3", "space_group": "P-4m2", "property": "Bader charges", "method": {"name": "r²SCAN, with Bader's analysis of the density", "program": "our DFT code", "known_error": "In our tests on over 100 crystals, our DFT code's and VASP's mean charges of an element differed by 0.01 e in the median, and by about 0.3 e at most, in perchlorates, where our DFT code's match a calculation with all the electrons."}, "notes": ["Sites are numbered by element in the order of the structure's list, and are given only where an element's atoms differ by 0.05 e or more.", "A Bader charge is not an oxidation state: in a salt it's usually smaller, and in an alloy it also counts how the atoms share the space.", "Our own script averages the atoms' charges, and gives any maximum of the density on a bond between two like atoms of a non-metal or metalloid to those atoms.", "Electrons between the atoms, as in an electride, count as an atom's unless the density has a maximum there.", "The values leave out spin–orbit coupling."], "values": {"mean_charges_e": {"Ca": 1.49, "Pt": -1.02, "Ag": 0.0, "Sb": 0.37}, "charges_of_unlike_sites_e": {"Pt1": -0.9, "Pt2": -0.91, "Pt3": -1.13, "Sb1": 0.23, "Sb2": 0.43}, "mean_basin_volumes_Å3": {"Ca": 14.8, "Pt": 25.7, "Ag": 19.3, "Sb": 22.6}}, "structure": {"cell": {"a": 4.531, "c": 10.687}, "sites": [["Ca", "2g", 0, 0.5, 0.2506], ["Pt", "1a", 0, 0, 0], ["Pt", "1b", 0.5, 0.5, 0], ["Pt", "2g", 0, 0.5, 0.6335], ["Ag", "1c", 0.5, 0.5, 0.5], ["Sb", "1d", 0, 0, 0.5], ["Sb", "2g", 0, 0.5, 0.8701]], "relaxed_in": "r²SCAN", "starting_structure": "a calculated one from the Alexandria database"}, "ground_state": {"method": "r²SCAN", "program": "our DFT code", "energy_above_hull_meV_per_atom": 72, "magnetic_order": "none"}, "run_times": {"this_property": ["Our DFT code, r²SCAN single point with Bader charges (10 atoms, 384 k-points): 43 s on 4 vCPUs (AMD EPYC)."]}}